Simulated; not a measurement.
{"formula": "IrP2", "space_group": "P2_1/c", "property": "Bader charges", "method": {"name": "r²SCAN, with Bader's analysis of the density", "program": "our DFT code", "known_error": "In our tests on over 100 crystals, our DFT code's and VASP's mean charges of an element differed by 0.01 e in the median, and by about 0.3 e at most, in perchlorates, where our DFT code's match a calculation with all the electrons."}, "notes": ["A Bader charge is not an oxidation state: in a salt it's usually smaller, and in an alloy it also counts how the atoms share the space.", "Our own script averages the atoms' charges, and gives any maximum of the density on a bond between two like atoms of a non-metal or metalloid to those atoms.", "The values leave out spin–orbit coupling."], "structure": {"cell": {"a": 5.77, "b": 5.806, "c": 5.87, "beta": 111.32}, "sites": [["Ir", "4e", 0.2279, 0.0011, 0.2085], ["P", "4e", 0.1654, 0.1235, 0.8119], ["P", "4e", 0.3422, 0.6183, 0.1298]], "relaxed_in": "r²SCAN", "starting_structure": "a calculated one from the Materials Project"}, "values": {"mean_charges_e": {"Ir": -0.09, "P": 0.05}, "mean_basin_volumes_Å3": {"Ir": 16.5, "P": 14.7}}, "ground_state": {"method": "r²SCAN", "program": "our DFT code", "energy_above_hull_meV_per_atom": 0, "magnetic_order": "none"}, "notes_on_the_results": {"notes": ["The remaining notes are on the crystal's structure and ground state.", "At its size, the gap in r²SCAN is typically 20 to 40% too narrow, by our tests, and can be under half the real one."]}, "run_times": {"this_property": ["Our DFT code, r²SCAN single point with Bader charges (12 atoms, 240 k-points): 20 s on 4 vCPUs (AMD EPYC)."]}}